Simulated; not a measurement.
{"material": "amorphous Si₆₃Al₂₈B₉ oxynitride with 37% N", "nominal_atomic_percent": {"Al": 11.06, "B": 3.55, "N": 22.38, "O": 38.12, "Si": 24.88}, "how_its_cells_were_made": "The learned potential PET-MAD-S 1.6 cooled 6 melts of about 99 atoms (starting temperature 3900 to 4300 K) at 110 to 120 K/ps, with its pressure corrected to DFT's, to 45% of their starting temperature, and then to 300 K in a few ps. VASP, in r²SCAN+rVV10 without spin, then relaxed each glass's atoms and volume at 0 K. Springs kept the hot anions from pairing. So fast a quench leaves more disorder than a real glass has, and the composition may really crystallise or unmix.", "caution": "Some of these results are doubtful; see the notes after them.", "cell": "Number 6 of 6. One cell's values scatter about the glass's.", "atoms_in_the_cell": {"Al": 11, "B": 4, "N": 21, "O": 37, "Si": 23}, "structure": {"method": "A learned potential's quench, last relaxed in r²SCAN+rVV10 by our DFT code.", "cubic_cell_side_angstrom": 10.334, "positions_angstrom": {"Al": [[6.19, 3.6, 6.93], [8.18, 1.83, 7.26], [3.89, 4.79, 9.13], [6.36, 7.75, 2.7], [5.86, 0.7, 5.09], [8.1, 8.78, 5.61], [7.82, 6.33, 4.32], [7.34, 3.61, 1.68], [2.8, 0.09, 5.51], [0.61, 9.05, 7.04], [8.38, 4.3, 9.43]], "B": [[5.73, 8.48, 0.57], [9.36, 5.65, 5.93], [9.17, 9.03, 3.36], [1.01, 4.9, 9.65]], "N": [[9.03, 4.99, 4.71], [6.47, 9.55, 5.94], [8.03, 8.17, 3.64], [1.31, 0.91, 4.89], [9.11, 0.15, 3.65], [4.3, 3.75, 7.41], [6.19, 6.21, 3.57], [2.17, 7.54, 1.57], [10.17, 4.67, 10.19], [9.4, 2.42, 5.51], [1.22, 10.29, 8.22], [3.03, 9.45, 10.17], [2.06, 5.3, 8.94], [1.85, 3.48, 5.66], [2.7, 6.02, 6.51], [8.46, 6.9, 6.11], [4.47, 1.24, 9.05], [7.78, 5.98, 8.77], [9.53, 9.81, 6.17], [4.94, 8.54, 1.75], [10.31, 5.05, 6.89]], "O": [[5.67, 9.23, 9.79], [5.87, 3.72, 2.66], [8.58, 2.82, 0.25], [4.4, 7.89, 5.43], [1.23, 5.18, 2.23], [2.65, 10.0, 2.44], [7.94, 0.48, 1.23], [4.38, 1.26, 1.5], [2.08, 8.77, 5.86], [0.7, 7.48, 7.76], [1.04, 1.26, 10.25], [3.72, 1.21, 6.5], [6.57, 2.01, 6.18], [5.05, 6.01, 9.58], [2.91, 2.34, 3.26], [0.4, 3.0, 3.38], [10.17, 2.45, 7.85], [7.16, 4.87, 0.48], [4.3, 4.47, 4.76], [6.58, 5.14, 6.34], [4.02, 3.53, 10.32], [8.13, 2.53, 3.03], [2.22, 2.54, 8.27], [4.17, 0.34, 4.3], [7.6, 3.35, 8.05], [6.08, 7.42, 7.45], [9.79, 6.83, 1.28], [2.35, 6.79, 4.07], [0.36, 9.1, 0.35], [3.87, 5.46, 2.38], [6.75, 7.49, 0.7], [6.34, 2.24, 0.34], [8.96, 4.52, 2.32], [4.23, 9.21, 7.64], [8.0, 0.87, 8.79], [6.44, 0.69, 3.44], [0.08, 8.59, 2.99]], "Si": [[9.26, 3.51, 3.86], [4.72, 2.13, 0.19], [0.99, 1.58, 8.65], [1.31, 6.03, 7.54], [9.96, 0.69, 5.05], [7.77, 1.46, 10.25], [2.46, 6.2, 2.56], [0.26, 3.39, 6.45], [3.72, 2.13, 7.8], [7.87, 0.91, 2.82], [7.25, 6.33, 7.23], [1.65, 2.46, 4.26], [1.43, 10.0, 9.89], [6.61, 6.15, 9.98], [3.59, 0.93, 2.85], [4.32, 9.87, 9.12], [3.29, 4.44, 6.02], [0.52, 8.02, 1.54], [5.34, 8.55, 6.62], [2.89, 7.36, 5.46], [3.28, 8.85, 1.44], [10.13, 5.26, 1.47], [5.1, 4.95, 3.35]]}}, "density": {"method": "The volume that VASP's r²SCAN+rVV10 gave after the learned potential's quench.", "known_error": "It was 4% from the measured density (root mean square) in 45 oxide glasses and dense films.", "g_per_cm3": 2.82}, "thermal_conductivity": {"method": "Calculated by the harmonic theory of Allen and Feldman, in r²SCAN+rVV10 without spin, by our plane-wave PAW DFT code. That relaxed the cell's atoms again at its volume, to 0.003 eV/Å, and found its force constants by perturbation theory, at 500 eV and Γ. They were interpolated to 4×4×4 wavevectors, with the long-ranged forces of the Born charges. A mode's diffusivity sums its couplings to the others by the heat flux, and we gave that sum's delta function a Gaussian's standard deviation of 1.7 meV, which is four spacings of the lower half of the modes. The modes have Bose–Einstein statistics, and the structure is frozen at every temperature. Anharmonicity, the long free paths of sound waves, any electrons' heat and a film's interfaces are left out.", "known_error": "It usually reads low, and it failed its check on films. For about 55 bulk oxide glasses at room temperature, it gave a median 0.8 of the measured value, and 0.65 to 1.1 for eight in ten. About a quarter of those were measured as diffusivities, which we multiplied by our own heat capacities. For 19 oxide and nitride films the median was 0.8 too, but that range was 0.5 to 1.6, and it predicted the changes between one laboratory's films no better than assuming none. In–Zn and In–Ga–Zn oxides read 0.45 to 0.75, and no oxide of Hf or Zr could be checked. Other temperatures are nearly unchecked, and the cold values can be much lower still, as Si₃N₄'s was at 100 K.", "at_300_k_w_per_m_k": 1.16, "along_x_y_and_z_at_300_k_w_per_m_k": [1.14, 1.19, 1.14], "by_temperature_w_per_m_k": {"100 K": 0.479, "150 K": 0.732, "200 K": 0.918, "250 K": 1.06, "300 K": 1.16, "400 K": 1.3, "500 K": 1.38, "600 K": 1.43}}, "dielectric_response": {"method": "Perturbation theory in r²SCAN+rVV10 by our DFT code, on a shifted 2×2×2 mesh, with the ions' part from the harmonic modes at Γ. One soft mode can dominate that part in a cell.", "known_error": "These weren't themselves checked against measurements. In 356 oxide cells both constants were a median 2% above those of a method in VASP, whose static constant erred by about 25% against measured oxides. That one was 1.6 to 1.8 times too high for five of nine films with much La or Zr, and only 0.4 to 0.6 of the four highest measured constants, those of Nb₂O₅, SrTa₂O₆, LaLuO₃ and a bismuth borate.", "electronic_dielectric_constant": 3.03, "static_dielectric_constant": 6.9, "mean_born_charges_e": {"Al": 2.82, "B": 1.91, "N": -2.16, "O": -1.82, "Si": 3.22}}, "notes_on_the_results": {"caution": ["In this cell, as last relaxed in r²SCAN+rVV10 by our DFT code, boron has only two neighbours within 2 Å at 1 of 4 sites. The learned potential's fast quench often leaves such atoms, which a real glass needn't have. In r²SCAN+rVV10, cells with them typically have a harmonic mode at 1,800 to 2,100 cm⁻¹, which cells without them lack."]}, "run_times": ["r²SCAN+rVV10 relaxation, perturbation theory with a field and Allen–Feldman sums in our DFT code (96 atoms): 307 s on 16 vCPUs (AMD EPYC)."]}